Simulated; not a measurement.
{"formula": "BaSrPBr", "space_group": "R3m", "property": "effective masses", "method": {"name": "r²SCAN+rVV10 without spin–orbit coupling or phonons, as the bare bands' conductivity masses, averaged over each edge's carriers at 300 K", "program": "The DFT code and BoltzTraP2 26.3.1", "known_error": "We have no test on bands as narrow as its holes', whose masses depend strongly on the functional, and whose real carriers often hop as small polarons, while in our tests the electrons' masses of 12 semiconductors were 8% off HSE06's."}, "notes": ["A carrier's mass is the harmonic mean over directions.", "The distance to the next band is the least at one k-point, among the states within 0.1 eV of the edge.", "Spin–orbit coupling splits a degenerate valence top, and can make the holes' density-of-states mass lighter.", "Coordinates of k are in the reciprocal axes of the conventional cell.", "The remaining notes are on the crystal's structure and ground state.", "The gap in r²SCAN+rVV10 is typically 20 to 30% too narrow, by our tests."], "caution": "Some of these results are doubtful; see the notes after them.", "structure": {"cell": {"a": 4.555, "c": 22.714}, "sites": [["Ba", "3a", 0, 0, 0], ["Sr", "3a", 0, 0, 0.475], ["P", "3a", 0, 0, 0.7417], ["Br", "3a", 0, 0, 0.2324]], "relaxed_in": "r²SCAN+rVV10", "starting_structure": "a calculated one from the Open Quantum Materials Database"}, "values": {"electron_mass_mₑ": 0.48, "electron_density_of_states_mass_mₑ": 1.1, "effective_density_of_conduction_states_at_300_K_per_cm3": 3e+19, "conduction_bottom_at": "zone-boundary point k = (0, 0.5, 1)", "distance_to_the_next_conduction_band_eV": 1.86, "hole_mass_mₑ": 3.8, "hole_masses_by_direction_mₑ": {"in the ab plane": 2.9, "along c": 9.8}, "hole_density_of_states_mass_mₑ": 17, "effective_density_of_valence_states_at_300_K_per_cm3": 1.8e+21, "valence_top_at": "Γ", "distance_to_the_next_valence_band_eV": 0.0}, "ground_state": {"method": "r²SCAN+rVV10", "program": "dft", "energy_above_hull_meV_per_atom": 7, "magnetic_order": "none"}, "notes_on_the_results": {"notes": ["The valence band comes within 0.02 eV of its top at the zone-boundary point k = (0, 0.5, 1) too.", "Two bands meet at the valence top, to within 5 meV.", "HSE06 puts a band edge in another valley, so the masses may differ from these."]}, "run_times": {"this_property": ["r²SCAN+rVV10 single point with band energies, 4 runs (4 atoms, 64 k-points): from 6 s (bands at 81 k-points) to 48 s (bands at 255 k-points) on 4 vCPUs, summing to 98 s.", "r²SCAN+rVV10 single point with band energies, 2 runs (4 atoms, 64 k-points, bands at 320 k-points): 9 to 12 s each on 16 vCPUs (Intel Xeon).", "BoltzTraP2, band interpolation and Boltzmann transport (4 atoms, 3 bands, 634 irreducible k-points): 26 s on 4 vCPUs (AMD EPYC).", "Together these used 14 vCPU-minutes."]}}